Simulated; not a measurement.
{"formula": "Pb2UF8", "space_group": "I4/mmm", "property": "effective masses", "method": {"name": "r²SCAN+U without spin–orbit coupling or phonons, as the bare bands' conductivity masses, averaged over each edge's carriers at 300 K", "program": "The DFT code and BoltzTraP2 26.3.1"}, "notes": ["A carrier's mass is the harmonic mean over directions.", "The distance to the next band is the least at one k-point, among the states within 0.1 eV of the edge.", "The masses are averaged over magnetic domains.", "A density-of-states mass is that of one band with both spins which would hold as many carriers.", "The moments are held in their order, which a real crystal may have lost at 300 K. Another order, even of nearly the same energy, can halve or double a heavy mass.", "Values are capped at 50 mₑ. A heavier mass is only rough, and the interpolation's noise can make it far too light.", "These masses can depend strongly on the U, and with the same U two codes differed by a quarter in one of our tests. Real carriers in such a crystal may hop as small polarons, which are left out.", "In reality an actinide's 5f bands are much changed by spin–orbit coupling and by correlation, which are left out, so the figures for any edge that is made of them are only a rough guide.", "The remaining notes are on the crystal's structure and ground state.", "The ground state's moments on uranium are the spins alone, without the orbital moments that spin–orbit coupling brings. The real moments on uranium, and their order, may be quite different, or they may vanish.", "An order of f orbitals can distort a crystal far more here than it really does.", "Without spin–orbit coupling, the gap in r²SCAN+U of a compound of Pb, Bi or Po can be far wider than the real one, as it is in PbTe and Bi₂Te₃.", "With spin–orbit coupling a gap in r²SCAN+U is usually too narrow, so it needn't be nearer the real one than the gap without.", "r²SCAN+U can choose the wrong magnetic order, or give one to a crystal that really has none."], "caution": "Some of these results are doubtful; see the notes after them.", "values": {"electron_mass_mₑ": "over 50", "electron_masses_by_direction_mₑ": {"in the ab plane": "over 50", "along c": "over 50"}, "electron_density_of_states_mass_mₑ": 23, "effective_density_of_conduction_states_at_300_K_per_cm3": 2.7e+21, "conduction_bottom_at": "Γ", "distance_to_the_next_conduction_band_of_its_spin_eV": 0.19, "distance_to_the_conduction_bottom_of_the_other_spin_eV": 1.12, "hole_mass_mₑ": 4.9, "hole_masses_by_direction_mₑ": {"in the ab plane": 6.7, "along c": 3.2}, "hole_density_of_states_mass_mₑ": 2.6, "effective_density_of_valence_states_at_300_K_per_cm3": 1e+20, "valence_top_at": "Γ", "distance_to_the_next_valence_band_of_its_spin_eV": 0.07, "distance_to_the_valence_top_of_the_other_spin_eV": 2.13}, "structure": {"cell": {"a": 5.977, "c": 11.148}, "sites": [["Pb", "4d", 0, 0.5, 0.25], ["U", "2a", 0, 0, 0], ["F", "16m", 0.2183, 0.2183, 0.123]], "relaxed_in": "r²SCAN+U (U = 1 eV on uranium)", "starting_structure": "a calculated one, made by putting other elements into a structure from the Materials Project or the Crystallography Open Database and relaxing it with the learned potential PET-OMat"}, "ground_state": {"method": "r²SCAN+U", "program": "dft", "energy_above_hull_meV_per_atom": 60, "magnetic_order": "ferromagnetic", "kind_of_order_is_decided_in_this_method": false}, "notes_on_the_results": {"notes": ["Electrons, whose edge lies at Γ: 130 mₑ in the ab plane and 980 along c, with a harmonic mean of 180. Their density-of-states mass, that of one band with both spins which would hold as many carriers as all their valleys do, is 22.5 mₑ. At the edge's own wavevector, the next band of its spin lies 0.23 eV higher. Among the states within 0.1 eV of the edge, that vertical distance falls to about 0.19 eV. The other spin's edge lies about 1.12 eV higher.", "The gap of these bands, 1.72 eV, is well under HSE06's, 3.26, so their edges may be other states than the real ones, or have other shapes.", "The remaining notes are on the crystal's structure and ground state.", "The crystal lies 60 meV per atom above another structure of this formula, one from Alexandria in space group C2/m.", "The magnetic order is undecided, since the lowest states are too close to rank with confidence.", "The gap depends on the order: in r²SCAN+U and on the same k-points, another state, with opposed spins and no net moment, has a gap that is 0.13 eV wider.", "An order of the f orbitals strains the crystal by up to 1.1% and shifts atoms by up to 0.03 Å, which is averaged out in the structure that is given."], "on_the_method": {"known_error": "We have no test on magnets or on bands as narrow as its electrons' and holes', whose masses depend strongly on the functional and the U, and whose real carriers often hop as small polarons."}}, "run_times": {"this_property": ["r²SCAN+U single point with band energies, 4 runs (11 atoms, 200 k-points, spin-polarised): from 21 s (bands at 48 k-points) to 55 s (bands at 320 k-points) on 16 vCPUs (Intel Xeon), summing to 2.6 min.", "r²SCAN+U single point with band energies, 2 runs (11 atoms, 200 k-points, spin-polarised): 2.1 min (bands at 1 k-point) and 2.4 min (bands at 4 k-points) on 4 vCPUs (Intel Xeon).", "BoltzTraP2, band interpolation and Boltzmann transport (11 atoms, 5 bands, 152 irreducible k-points): 5 s on 4 vCPUs (Intel Xeon).", "Together these used 59 vCPU-minutes."]}}